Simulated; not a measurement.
{"formula": "KNaLaNbO5", "space_group": "P4/nmm", "property": "point defect", "of": {"defect": "Ti on Nb's site"}, "method": {"name": "r²SCAN supercell at one k-point, searched from several starting structures in PBEsol, relaxed in VASP, given its energies by single points in our DFT code, corrected for its size, and set against HSE06's band edges", "program": "VASP 6.6.1 for the supercells' structures, with our DFT code for their energies, our DFT code for the band edges and the permittivity, and pydefect 0.10.1 for the correction", "known_error": "Twenty-four acceptors' levels were 0.26 eV from measured ones on average, and mostly too deep; formation energies were 0.5 eV off for Schottky and Frenkel pairs, nearly all in halides, and a like calculation of neutral oxygen vacancies was 0.8 eV off. All those tests but the oxygen vacancies' had VASP's energies for the supercells, and not our DFT code's. The cells weren't relaxed again in our DFT code, which would usually change the energies only slightly. A capture's relaxation and emission peak are more sensitive to that."}, "notes": ["Charges from +3 to −1 were calculated, in a supercell of 72 atoms whose images lie 11.6 Å apart. There, at one mean-value k-point, away from Γ, VASP relaxed 20 defect structures with PBEsol, and then, with r²SCAN, the best at each charge that the defect held. A relaxation stops, often at its first step in the second functional, once it is predicted to gain under 4 meV more in the first or 8 meV in the second, and that gain is counted. One that runs out of steps may have up to 50 meV left. The size correction (after Kumagai and Oba) uses a static permittivity of 13.7 to 13.9 by axis.", "The remaining notes are on the crystal's structure and ground state.", "In a wide-gap oxide of Ti, V, Nb, Ta, Mo or W, the gap in r²SCAN is typically 0 to 15% below the measured edge of absorption, by our tests."], "caution": "Some of these results are doubtful; see the notes after them.", "structure": {"origin_choice": 2, "cell": {"a": 5.796, "c": 8.271}, "sites": [["K", "2a", 0.75, 0.25, 0], ["Na", "2c", 0.25, 0.25, 0.2413], ["La", "2b", 0.75, 0.25, 0.5], ["Nb", "2c", 0.25, 0.25, 0.747], ["O", "2c", 0.25, 0.25, 0.9686], ["O", "8j", 0.0216, 0.0216, 0.6762]], "relaxed_in": "r²SCAN", "starting_structure": "a measured one from the Crystallography Open Database"}, "values": {"host_band_gap_eV": 5.07, "stable_charges": [1, 0, -1], "further_charges_may_be_stable": true, "transition_levels": [{"charges": "+1/0", "above_valence_band_eV": 0.99, "below_conduction_band_eV": 4.07}, {"charges": "0/-1", "above_valence_band_eV": 1.31, "below_conduction_band_eV": 3.76}], "formation_energy_with_fermi_level_at_valence_band_top_eV": {"+1": -0.06, "0": 0.93, "-1": 2.24}, "formation_energy_with_fermi_level_in_mid_gap_eV": -0.29, "growth_for_these_energies": {"favours_the_defect": "most", "chemical_potentials_from_elements_at_0_K_eV": {"Ti": -8.96, "Nb": -9.51}, "in_equilibrium_with": ["O₂ gas at 1000 K and 1 bar", "solid La₂O₃ from the Materials Project", "solid KNaTiO₃ from the Materials Project"]}, "unpaired_electrons": {"+1": 0, "0": 1, "-1": 0}, "capture_of_a_carrier": {"charge_before": 0, "captures": "electron", "zero_phonon_line_eV": 3.76, "relaxation_energy_eV": null, "mean_phonon_energy_meV": null, "huang_rhys_factor": null, "classical_barrier_to_nonradiative_capture_eV": null, "emission_peak_if_radiative_eV": null, "emission_width_at_300_K_eV": null}}, "ground_state": {"method": "r²SCAN", "program": "our DFT code", "energy_above_hull_meV_per_atom": 0, "magnetic_order": "none"}, "notes_on_the_results": {"notes": ["Aligned by the mean electrostatic potential, HSE06's valence-band top lies 0.71 eV below r²SCAN's, and its conduction-band bottom 0.31 eV above r²SCAN's, whose gap is 4.05 eV with the supercell's settings. Unless it is said below, a deep level stays put while those edges move, so its depth changes by that edge's shift.", "The formation energies and levels are from single points in our DFT code with r²SCAN, at the same k-point, on the structures that VASP relaxed: the perfect cell's and the defect's at charges of +2, +1, 0 and −1. The elements' energies are our DFT code's too, as the chemical potentials are. The structures, the spins, the orbitals that decide which states count and the relaxation that follows a capture are VASP's. So are r²SCAN's own gap and band edges above, and the energy by which the perfect crystal traps a carrier, which therefore compares only roughly with the energies here.", "At a charge of −1, it has 5 O at 1.79 to 1.98 Å, where Nb had 5 O at 1.83 to 1.96 Å. At a charge of 0, with one unpaired electron and 86% of the atoms' spin on two O, it has 5 O at 1.77 to 1.99 Å, where Nb had 5 O at 1.83 to 1.96 Å. At a charge of +1, it has 5 O at 1.80 to 2.01 Å, where Nb had 5 O at 1.83 to 1.96 Å, and one O atom has moved 1.6 Å off its site, and two O have formed a bond of 1.52 Å. At a charge of +2, with one unpaired electron and 72% of the atoms' spin on two O, it has 5 O at 1.79 to 2.11 Å, where Nb had 5 O at 1.83 to 1.96 Å, and lies 0.3 Å off the site, and one O atom has moved 2.8 Å off its site, and two O have formed a bond of 1.38 Å.", "At a charge of 0 the defect can capture an electron from the conduction-band bottom, which frees 3.76 eV. The energy that the atoms then give to phonons is too sensitive to the small forces that were left on the initial structure, so it isn't given, and nor is what follows from it. Any error in HSE06's gap passes into these energies. Transitions within Ti's own d or f shells weren't calculated. The electron is taken from its band's edge, though by this method it first traps itself in this crystal, by 0.66 eV, which would lower the zero-phonon line by as much.", "Where Ti has a partly filled d or f shell, its levels are less sure, since r²SCAN misplaces such a shell. Much of the conduction-band bottom lies on La, whose 4f levels r²SCAN misplaces, so the defect's levels are less sure than usual.", "At a charge of +2 the last hole lies on the host, is repelled by the defect, and is bound by less than the valence-band top moves from r²SCAN to HSE06, so that charge isn't counted. Whether a charge more positive than +1 is stable isn't known, since that turns on an energy that this method can't give.", "These numbers aren't settled, and are only for information. With the Fermi level at the valence-band top, the formation energy came out at −0.73 eV at a charge of +2. Counted from the valence-band top, the runs put the level (+2/+1) at 0.67 eV.", "O₂ is taken as no richer than at 1000 K and 1 bar, and all else is at 0 K. With the Fermi level less than 0.06 eV above the valence-band top, or less than 2.83 eV below the conduction-band bottom, its energy is below zero, so it would form until it had pushed the Fermi level back.", "By this method, the last hole at a charge of +1 is bound hardly more deeply, if at all, than one that traps itself in the perfect crystal, which gains 0.96 eV with its self-interaction avoided. So it may belong or pass to the host, and that charge may not be stable. This Ti has no valence electron left to give once the defect's charge is −1, so at +1 the further holes are on the host's atoms. Only the nearest neighbours are listed, so longer bonds may be left out. In such a compound of Nb, HSE06's gap may be too wide as well as too narrow, and the levels' depths err with it. The edges' error also passes into the formation energies of charged states, and of those with a shallow or localised carrier."]}, "run_times": {"this_property": ["Our DFT code, r²SCAN single point, 6 runs: from 7 s (18 atoms, 36 k-points) to 2.5 min (72 atoms, 1 k-point, spin-polarised, charged cell) on 4 vCPUs (Intel Xeon), summing to 6.6 min.", "Our DFT code, HSE06 single point (18 atoms, 32 k-points): 42 s on 16 vCPUs (AMD EPYC).", "Our DFT code, r²SCAN single point with band energies (18 atoms, 64 k-points, bands at 4 k-points): 12 s on 4 vCPUs (AMD EPYC).", "Our DFT code, r²SCAN DFPT Γ-point phonons, permittivity and Born charges with their ground state (18 atoms, 36 k-points, further k-points of its own for the field's response): 37 s on 16 vCPUs (AMD EPYC).", "pydefect, finite-size charge corrections, 22 runs: 2 to 3 s each on 4 vCPUs, summing to 47 s.", "Its runs, timed or not, include those on the perfect crystal, and any on an element, but not those behind its hull of competing phases."]}}